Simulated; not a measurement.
{"formula": "ZrRh5Zn2", "space_group": "I4/mmm", "property": "optical response and colour of a metal", "method": {"name": "r²SCAN", "program": "dft", "known_error": "In our tests on 21 metals, its reflectance near 633 nm missed the measured one by 4 percentage points in the median, but by 19 to 28 in copper, TiN and AuAl₂, and in an earlier test by 38 in VN."}, "notes": ["The spectrum is that of independent particles, without local fields or spin–orbit coupling. The free electrons' damping isn't calculated, but taken as 0.1 eV. The transitions between bands are smeared by 0.1 eV, and their lifetimes, which would smooth peaks and dips, are left out.", "A reflectance is a flat surface's at normal incidence, and the colour is that of its mirror reflection in daylight. They and ε are means over polarisations. The film is free-standing and has that mean ε, and the sunlight is AM1.5G. The sphere is far smaller than the wavelength, and a value for a range is a mean over photon energy.", "The lowest plasmon is taken as the first energy at which ε₁ rises through zero with an ε₂ under 2, or under 5 if that zero is sharp. The strongest peak of energy loss can lie far higher. Over 8 eV ε₁ often grazes zero, so the plasmon can be many eV wide, and another zero could have counted. Its energy hasn't been tested against measurement."], "values": {"unscreened_plasma_energy_of_free_electrons_eV": 4.11, "least_unscreened_plasma_energy_over_polarisations_eV": 3.64, "polarisation_of_plasmon_and_onset": "across c", "lowest_plasmon_eV": 20.62, "interband_onset_eV": null, "reflectance_percent": {"450 nm": 61, "550 nm": 65, "633 nm": 63, "650 nm": 62}, "permittivity_at_633_nm": {"ε1": -2.3, "ε2": 36}, "interband_ε2": {"0.5 eV": 72, "0.75 eV": 54, "1 eV": 53, "1.25 eV": 45, "1.5 eV": 40, "2 eV": 36, "3 eV": 19, "5 eV": 8.5}, "plasmonic_quality_−ε1/ε2_at_633_nm": 0.07, "colour_CIELAB": {"L*": 84, "a*": 0, "b*": 3, "C*": 3}, "sunlight_absorbed_by_an_opaque_piece_percent": 35, "daylight_through_a_10_nm_film_percent": 14, "width_of_hyperbolic_range_eV": 0.0, "absorption_of_a_small_sphere_in_water_um2_per_um3": {"400 to 700 nm": 10, "700 to 1350 nm": 3.6}, "mean_interband_ε2_from_800_to_2500_nm": 51}, "structure": {"cell": {"a": 4.037, "c": 14.024}, "sites": [["Zr", "2a", 0, 0, 0], ["Rh", "2b", 0, 0, 0.5], ["Rh", "8g", 0, 0.5, 0.1336], ["Zn", "4e", 0, 0, 0.2499]], "relaxed_in": "r²SCAN", "starting_structure": "a calculated one from the Alexandria database"}, "ground_state": {"method": "r²SCAN", "program": "dft", "energy_above_hull_meV_per_atom": 22, "magnetic_order": "none"}, "notes_on_the_results": {"notes": ["The free electrons' plasma energy is 4.11 eV (4.3 across c and 3.6 along c). The plasmon is given for light polarised across c, where the crystal conducts best. That polarisation's ε₁ first rises through zero at 1.58 eV, but with an ε₂ of 27 that is too damped to count as a plasmon. The lowest zero that is sharp, or has little loss, is the plasmon at 20.62 eV.", "For light polarised across c, the ε₂ of the transitions between bands is already over 1 at 0.3 eV, the lowest energy that is looked at, so no onset is given. A clear window, in which it stays under 1 just above the plasmon, is looked for only where the plasmon lies under 5 eV.", "At 633 nm, by axis, ε is 2.4 + 32i across c and −12 + 43i along c. Depending on the polarisation, it reflects 60% across c and 70% along c, a contrast of 10 points.", "The absorption of a small sphere of it in water has no strong, clear peak between 0.5 and 5 eV, but rises to 62 μm² per μm³ by 5 eV. The sphere's plasmon needs ε₁ near −3.5 and a small ε₂.", "From 0.49 eV to 1.58 eV, ε₁ is negative for one polarisation and positive for another, and that is the widest of several such stretches. But to count as hyperbolic it has to be larger in size than ε₂ in both, and no such range is 0.05 eV wide. Within that stretch it comes nearest at 1.32 eV, where ε is −8.9 + 35i across c and 20 + 61i along c."]}, "run_times": {"this_property": ["r²SCAN single point with independent-particle optics (8 atoms, 512 k-points, 128 bands, k·p interpolation between the k-points): 90 s on 4 vCPUs (AMD EPYC)."]}}